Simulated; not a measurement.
{"formula": "B", "space_group": "R-3m", "property": "point defect", "of": {"defect": "interstitial H"}, "method": {"name": "HSE06 supercell at one k-point, with the atoms held where r²SCAN left them after a search in PBEsol, and corrected for its size", "program": "VASP 6.6.1, with our DFT code for the band gap and the permittivities, and pydefect 0.10.1 for the correction", "known_error": "Hydrogen's levels were 0.09 eV from measured ones on average in eight semiconductors."}, "notes": ["Charges from +1 to −1 were calculated, in a supercell of 96 atoms whose images lie 9.8 Å apart. There, at one mean-value k-point, away from Γ, VASP relaxed 13 defect structures with PBEsol, and then, with r²SCAN, the best at each charge that the defect held. A relaxation stops, often at its first step in the second functional, once it is predicted to gain under 4 meV more in the first or 8 meV in the second, and that gain is counted. One that runs out of steps may have up to 50 meV left. The size correction (after Kumagai and Oba) uses a static permittivity of 7.4 to 10.1 by axis.", "Only the nearest neighbours are listed, so longer bonds may be left out.", "The remaining notes are on the crystal's structure and ground state.", "The gap in r²SCAN is typically 20 to 30% too narrow, by our tests."], "caution": "The crystal's structure or ground state is in some doubt; see the notes after the results.", "values": {"host_band_gap_eV": 2.1, "stable_charges": [1, -1], "transition_levels": [{"charges": "+1/-1", "above_valence_band_eV": 1.34, "below_conduction_band_eV": 0.76}]}, "structure": {"cell": {"a": 4.899, "c": 12.514}, "sites": [["B", "18h", 0.1185, 0.8815, 0.3914], ["B", "18h", 0.1371, 0.8629, 0.1424]], "relaxed_in": "r²SCAN", "starting_structure": "a measured one from the Crystallography Open Database"}, "ground_state": {"method": "r²SCAN", "program": "our DFT code", "energy_above_hull_meV_per_atom": 0, "magnetic_order": "none"}, "notes_on_the_results": {"notes": ["VASP then ran HSE06 on three of the defect's structures and on the perfect cell, with the atoms held. Those are the states that were stable in r²SCAN or might become so, and the hybrid hasn't tested any other charge. The valence-band top is the perfect cell's highest level, moved by r²SCAN's step from its k-point to the true top, and the gap of 2.1 eV is HSE06's by our DFT code.", "As the Fermi level rises through the gap, the defect's charge goes from +1 to −1. (+1/−1) lies 1.34 eV above the valence-band top and 0.76 eV below the conduction-band bottom. It takes more than one electron at once (negative U), and there the charge 0 lies 0.30 eV higher.", "Counting from the valence-band top, the study from r²SCAN's energies, in the same gap, has (+1/−1) at 1.31 eV.", "At a charge of +1, it has 2 B at 1.25 Å. At a charge of −1, it has 1 B at 1.16 Å.", "The remaining notes are on the crystal's structure and ground state.", "Learned potentials relaxed some other structures of this formula and put them higher, and DFT didn't calculate them, so one may still be lower."]}, "run_times": {"this_property": ["Our DFT code, r²SCAN single point (12 atoms, 5×5×5 k-mesh): 3 s on 4 vCPUs (AMD EPYC).", "Our DFT code, HSE06 single point with band energies (12 atoms, 5×5×5 k-mesh, bands at 5 k-points): 15 s on 16 vCPUs (AMD EPYC).", "Our DFT code, r²SCAN single point with band energies (12 atoms, 6×6×6 k-mesh, bands at 4 k-points): 8 s on 4 vCPUs (Intel Xeon).", "Our DFT code, r²SCAN DFPT Γ-point phonons, permittivity and Born charges with their ground state (12 atoms, 6×6×6 k-mesh, 6×6×6 k-mesh for the density and further k-points of its own for the field's response): 7 s on 16 vCPUs (AMD EPYC).", "pydefect, finite-size charge corrections, 15 runs: 2 to 3 s each on 4 vCPUs (Intel Xeon), summing to 32 s.", "Its runs, timed or not, include those on the perfect crystal, and the semilocal search for the defect's structures."]}}